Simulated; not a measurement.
{"step": "MoCp(NH)* → Mo(NH)* + (Cp)*", "abbreviations": {"Cp": "cyclopentadienyl, C5H5"}, "face": "β-Mo₂N(001)", "about": "Part of a network of reactions for the thermal atomic layer deposition of Mo2N on itself. The slab was cut from the crystal at rev-vdW-DF2's lattice (a = 4.244, c = 7.987 Å), and is 10.3 Å thick, with its lowest 67% of atoms held and Mo and N outermost. In rev-vdW-DF2 it had the lowest surface energy of 12 endings with the film's own formula, of 8 low-index faces that aren't polar, each in its smallest cell. In rev-vdW-DF2's tests of this slab with Cl, CO and an adatom, a finer k-mesh than the energies' moved an energy of adsorption by up to 0.03 eV (1.3%), a wider cell (where the site was the same) by 0.01 eV (0.4%), and more held layers by 0.01 eV (0.6%), where the percentages are of those energies' mean size. In rev-vdW-DF2 3.5% of the bulk crystal's phonon modes are imaginary, down to 125i cm⁻¹, so it may distort, though this slab didn't. By that functional's static energies this ending would take up more N wherever the film is stable, so a lone fragment here binds to a face that would probably be partly covered. Vibrations are taken on a rigid slab, so by the reduced mass the stretch of a bond to one of its N, other than H's, can be a quarter or more too low. The film is taken to be this form of the crystal, though it may grow in another, or be amorphous.", "method": "Plane-wave PAW DFT in our DFT code. rev-vdW-DF2 made the structures and vibrations, from starts that learned potentials proposed, and r²SCAN+rVV10, optB88-vdW and RPBE are single points on those structures. optB88-vdW is close kin to rev-vdW-DF2, so their agreement shows little, and RPBE has no dispersion, so it binds large fragments too weakly. A star marks what is adsorbed. Each fragment is alone in its cell on a clean face, where a film that grows is crowded and rough. Energies are electronic, with no zero-point energy unless they say so. The slab is Mo72N36, with its lowest 72 atoms held, in a cell of 1.08 nm² by 27.5 Å, with a dipole correction. Its k-mesh is 2×2 shifted for structures and 3×3 shifted for energies, which are extrapolated from a Gaussian smearing of 0.2 eV. Each energy had a search for lower electronic states. rev-vdW-DF2's also tested for a magnet, and the other methods have spin only where it found one. Wavenumbers are with the slab held still, so by the reduced mass the stretch of a bond to one of its atoms is too low, by up to about half where that atom is much the lighter. Reactants and products are each at their lowest found, and apart, from runs that aren't among those timed here. Atoms count as bonded within 1.22 times the sum of their covalent radii plus 0.1 Å, and hollows of different stacking aren't told apart.", "search": "The learned potential PET-MAD began 32 scans, and refined the lowest, which it also tried at 24 other places. Another learned potential climbed from 32 copies of the lowest tops. DFT tried 2 of the lowest paths, and a lower one may exist. Moves between sites and conformers are taken to be faster than the step. One calculator jumped between all these structures, which is the likely cause of any warning on its trajectory's energy.", "known_errors": ["Against 15 barriers of small molecules on Ru, Rh, Ir and NiAl, derived from measurements (three are those of functionals that match molecular beams, one of them RPBE), the mean absolute error was 0.41 eV (46% of the mean size) in rev-vdW-DF2, 0.50 (55%) in r²SCAN+rVV10, 0.35 (39%) in optB88-vdW and 0.16 (18%) in RPBE. On average rev-vdW-DF2 put the 7 from the gas 0.56 eV (77%) too low, the 5 splittings on the surface 0.29 eV (31%) too low and the 3 recombinations 0.28 eV (22%) too high. In rev-vdW-DF2, 29 differences between them of over 0.2 eV (0.87 on average) were 58% off, and 86% had the right sign. So rev-vdW-DF2 missed our pass mark (0.2 eV and 25%, with differences under 50% off and 85% right in sign). RPBE met it. Trends between faces are barely tested. No measured case had a halogen, a precursor or a large ligand, or was on Mo or a silicide.", "In all 26 whole reactions that were checked against tabulated enthalpies (of metal halides, carbonyls and RuO₄), all four methods put the way from the gaseous precursor to the film too far uphill, by a mean 1.6 to 1.9 eV a molecule (47% to 57% of the mean size). Their spread doesn't show this error, and how it's shared among the steps is unknown.", "A random 162 steps were searched again on PET-MAD alone, about three times as hard and from another seed. In rev-vdW-DF2 its top was over 0.1 eV lower (about 14% of a typical barrier) in 24, and that much higher in 11. Only 10 of the lower ones were converged saddles that lead to the products, and those were at most 0.5 eV lower.", "As a test of the program alone, VASP made r²SCAN+rVV10 single points on the same structures for 1099 steps of smaller fragments without spin. Its barriers differed from our DFT code's by a mean 0.004 eV (0.6% of their mean size), and by at most 0.03."], "outcome": "The top is a saddle that was converged on DFT's forces, with a negative curvature along its mode. DFT relaxations from its two sides gave the structures before and after it. Those could stop at 0.05 eV/Å, so either may be a shelf and no true minimum. It's the highest point of a path of several stages, not all of which DFT followed.", "top_above_the_reactants_eV": {"rev-vdW-DF2": 1.78, "r²SCAN+rVV10": 1.92, "optB88-vdW": 1.84, "RPBE": 2.57, "range": "0.79 eV, 39% of their mean size (0.14 eV without RPBE)"}, "reaction_energy_eV": {"rev-vdW-DF2": 1.22, "r²SCAN+rVV10": 1.45, "optB88-vdW": 1.32, "RPBE": 1.83, "range": "0.61 eV, 42% of their mean size (0.23 eV without RPBE)", "signs": "agree"}, "rates": {"about": "By transition-state theory, at kT/h over the highest in free energy of the top and the two sides, with no tunnelling, diffusion or count of equivalent paths. Where two fragments meet, a constant is per site, and is to be multiplied by both coverages. The adsorbate's atoms vibrate harmonically on a rigid slab, with imaginary modes and those under 50 cm⁻¹ raised to that, which understates the entropy of what is loosely bound.", "°C": [200, 300, 400], "forward": {"rev-vdW-DF2_zero_point_change_to_the_top_eV": -0.18, "rev-vdW-DF2_prefactor_over_the_top_at_300_°C_per_s": "1.1e+12", "log10_rate_constant_per_s": {"rev-vdW-DF2": [-5.1, -2.1, 0.1], "r²SCAN+rVV10": [-6.5, -3.2, -0.9], "optB88-vdW": [-5.7, -2.5, -0.3], "RPBE": [-13.5, -9.0, -5.8], "range": [8.4, 6.9, 5.9], "range_without_RPBE": [1.4, 1.1, 1.0]}}, "backward": {"rev-vdW-DF2_zero_point_change_to_the_top_eV": -0.02, "rev-vdW-DF2_prefactor_over_the_top_at_300_°C_per_s": "1.8e+12", "log10_rate_constant_per_s": {"rev-vdW-DF2": [6.4, 7.5, 8.2], "r²SCAN+rVV10": [7.4, 8.3, 8.9], "optB88-vdW": [6.9, 7.9, 8.5], "RPBE": [4.5, 5.9, 6.8], "range": [2.9, 2.4, 2.1], "range_without_RPBE": [1.0, 0.8, 0.7]}}}, "in_rev-vdW-DF2": {"apart": {"MoCp(NH)*": "Mo to 4 Mo and 1 N; N to 2 Mo", "Mo(NH)*": "Mo to 4 Mo; N to 1 Mo", "(Cp)*": "C to 1 Mo (×2); C to 2 Mo (×2); H to 1 Mo (×2)"}, "along_the_path": {"before": {"eV_against_the_top_on_the_structures_mesh": -0.09, "parting_Mo1–C10_Å": 2.32, "bonded": "Mo to 3 Mo and 1 N; C to 1 Mo (×2); C to 2 Mo (×2); N to 2 Mo"}, "top": {"eV_against_the_top_on_the_structures_mesh": 0.0, "parting_Mo1–C10_Å": 2.8, "bonded": "Mo to 2 Mo and 1 N; C to 1 Mo (×2); C to 2 Mo (×2); H to 1 Mo; N to 2 Mo"}, "after": {"eV_against_the_top_on_the_structures_mesh": -0.05, "parting_Mo1–C10_Å": 3.21, "bonded": "Mo to 4 Mo; C to 1 Mo (×2); C to 2 Mo (×2); N to 2 Mo"}}, "at_the_top": {"bonds_to_the_slab_Å": {"Mo1–N(s)": [2.28], "Mo1–Mo(s)": [2.29, 2.54], "C2–Mo(s)": [2.4], "C4–Mo(s)": [2.31, 2.48], "H5–Mo(s)": [2.16], "C6–Mo(s)": [2.36, 2.42], "C8–Mo(s)": [2.41], "N12–Mo(s)": [2.21, 2.25]}, "own_bonds_Å": {"C2–C4": 1.46, "C4–C6": 1.48, "C6–C8": 1.47, "C2–C10": 1.43, "C8–C10": 1.43, "Mo1–N12": 2.05}, "bader_charge_e": -1.17, "bader_charges_e": {"Mo1": 0.63, "C2": -0.18, "C4": -0.25, "C6": -0.27, "C8": -0.16, "C10": -0.12, "N12": -1.27}, "work_function_eV": {"clean": 4.15, "with_it": 3.58}, "d_band_centre_of_the_bonded_atoms_when_clean_eV": -0.29, "largest_move_of_a_slab_atom_Å": 0.27, "wavenumbers_cm-1": "35 112 129 142 211 223 230 246 285 291 385 475 511 544 570 588 679 736 756 802 804 864 898 934 965 1009 1016 1031 1159 1221 1273 1336 1341 2598 2753 3001 3105 3114 3257", "structure_Å": "Mo1 0.00 0.00 1.46; C2 -0.98 -3.30 2.17; H3 -1.98 -3.14 2.57; C4 -0.53 -4.53 1.53; H5 -1.09 -5.49 1.77; C6 0.96 -4.52 1.56; H7 1.48 -5.43 1.95; C8 1.36 -3.24 2.15; H9 2.35 -3.03 2.55; C10 0.17 -2.57 2.58; H11 0.15 -1.75 3.31; N12 0.24 2.03 1.35; H13 0.51 2.53 2.21; Mo(s) -1.37 -0.02 -0.37; N(s) 0.27 -1.61 -0.14; Mo(s) 1.85 -0.06 -0.28; Mo(s) -1.23 -3.18 -0.21; Mo(s) -1.25 -6.02 -0.32; Mo(s) 1.67 -3.17 -0.24; Mo(s) -1.07 3.04 -0.12; Mo(s) 1.63 2.78 -0.26"}}, "doubts": ["Some of these results are doubtful; see the notes after them."], "notes_on_the_results": {"doubts": ["Mo(NH)* had the program's warning on its electronic state: density in vacuum.", "On a rigid slab the saddle has no imaginary mode, so its lowest one is left out of the rates."]}, "run_times": ["a search for a fragment's poses with the learned potential PET-MAD (121 atoms): 1,044 s on 16 vCPUs (AMD EPYC).", "a search for a step's saddles with the learned potential PET-MAD (121 atoms): 3,662 s on 16 vCPUs (Intel Xeon).", "rev-vdW-DF2 search for a saddle and its ends in our DFT code, with the learned potential PET-MAD choosing the steps (121 atoms): 2,482 s on 16 vCPUs (Intel Xeon).", "rev-vdW-DF2 relaxation of a slab in our DFT code (108 atoms): 56 s on 16 vCPUs (AMD EPYC).", "rev-vdW-DF2 single point on a slab in our DFT code, with a search for lower electronic states, 3 runs (108 to 121 atoms): 31 to 1,487 s each on 16 vCPUs (AMD EPYC, Intel Xeon).", "r²SCAN+rVV10 single point on a slab in our DFT code, with a search for lower electronic states, 2 runs (108 to 121 atoms): 227 to 357 s each on 16 vCPUs (AMD EPYC).", "optB88-vdW single point on a slab in our DFT code, with a search for lower electronic states, 2 runs (108 to 121 atoms): 66 to 95 s each on 16 vCPUs (AMD EPYC, Intel Xeon).", "RPBE single point on a slab in our DFT code, with a search for lower electronic states, 2 runs (108 to 121 atoms): 83 to 122 s each on 16 vCPUs (AMD EPYC, Intel Xeon).", "searches for saddles and their ends with a learned potential, and not DFT (121 atoms): 39 s on one shared H100.", "rev-vdW-DF2 force constants of an adsorbate by finite differences in our DFT code, 3 runs (121 atoms): 745 to 1,329 s each on 16 vCPUs (Intel Xeon)."]}